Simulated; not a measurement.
{"title": "On α-AlF₃(01-12) at its fivefold site, one Al atom takes 3 Cl in exchange for the surface's halide", "sort": "ligand exchange", "process": "A model of a step in thermal atomic layer etching. Materials and reagents are varied systematically, so this pair needn't be a known or workable etch.", "surface": "α-AlF₃(01-12) at its fivefold site. The reacting atom is one of the top Al atoms, chosen for its low coordination. It starts with 5 F as neighbours, of which no F is terminal.", "notation": "Each energy is that of its equation's right side less the left, so it's negative where energy is released. What isn't in square brackets is a gas.", "series": [{"series": "On fluorides and fluorinated surfaces, a metal atom takes 3 Cl in exchange for the surface's halide", "what_changes": "the surface", "here": "α-AlF₃(01-12) at its fivefold site"}, {"series": "On surfaces of AlF₃, a metal atom takes 3 Cl in exchange for the surface's halide", "what_changes": "the face or the site", "here": "α-AlF₃(01-12) at its fivefold site"}, {"series": "On the fivefold site of the (01-12) face of a trifluoride of corner-sharing octahedra, a metal atom takes 3 Cl in exchange for the surface's halide", "what_changes": "the compound", "here": "AlF₃"}, {"series": "On α-AlF₃(01-12) at its fivefold site, one Al atom takes 3 of an anionic ligand in exchange for the surface's halide", "what_changes": "the ligand", "here": "Cl"}, {"series": "On α-AlF₃(01-12) at its fivefold site, one Al atom takes one Cl after another", "what_changes": "their number", "here": 3}, {"series": "On fluorides and fluorinated surfaces, a metal atom takes as many Cl as its valence", "what_changes": "the surface", "here": "α-AlF₃(01-12) at its fivefold site"}], "method": {"slab": "The slab was cut from the crystal, at r²SCAN+rVV10's lattice, as a stoichiometric and nonpolar one whose ending the learned potential PET-MAD chose. Both its sides were relaxed in r²SCAN+rVV10 before its lowest atoms were held. For this record DFT relaxed all but the 56 held atoms of the slab's 192 (Al₄₈F₁₄₄), in a periodic cell of 13.87 by 13.87 Å at 88° (1.92 nm²) that is 30 Å high.", "dft": "Plane-wave PAW DFT in our DFT code, with a cutoff of 570 eV (around which the plane waves fade out), the Γ point alone, Gaussian smearing of 0.02 eV and a dipole correction. Each gas is one molecule in a box, at the same cutoff. Structures were converged on r²SCAN+rVV10's own forces, to 0.03 eV/Å unless a doubt says otherwise, by our optimiser, in which a learned potential only chooses the next point. Each energy is then a single point with a search for lower electronic states, magnetic ones included. The values in HSE06-D3(BJ), rev-vdW-DF2, RPBE and ωB97M-V are such single points on r²SCAN+rVV10's structures, and not those methods' own minima or saddles. RPBE has no dispersion term, so can put a state that dispersion binds, as it does a large adsorbed molecule, far too high.", "search": "Each changed surface was searched with the potential PET-MAD-S 1.6, learned from r²SCAN without spin, with D3(BJ) added, in 432 to 576 relaxations from random starts, short hot dynamics, ligands placed anew and hops of anions. Only forms in which every ligand is whole and bonded to the reacting atom, and no other metal atom has moved by over 1.6 Å, were counted. Those counts include a deeper search, from new starts and with more moves of anions, for the surface with 2 Cl on its Al atom and 2 F fewer, the surface with 3 Cl on its Al atom and 3 F fewer and the surface without its Al atom and 3 F. The vacancy was also searched without the limit on moves. More starts were then made from these states' forms and their relatives' (with other ligands, or more or fewer, on this slab or a like one), and most were first relaxed and ranked with a second learned potential. Such a start led DFT to the given form of [the surface with 3 Cl on its Al atom and 3 F fewer] and [the surface without its Al atom and 3 F, with its other metal atoms free to change sites]. This record's counts and times leave out that ranking, and the starts that weren't kept. Molecules' shapes and spins were searched with the learned potential OrbMol-v2. DFT relaxed the lowest one or few of each, and its own lowest is given. A lower form may exist.", "crystal": "The bulk crystal is AlF₃ in the space group R-3c, relaxed in r²SCAN+rVV10, with a 5×5×5 mesh of k-points."}, "known_errors": ["This sort missed our check against the temperatures at which chlorosilanes and TiCl₄ begin to etch fluoride powders, which tests only an order. Over 17 cases, the energy of an atom's whole removal from one flat face in r²SCAN+rVV10 put 28 of 38 like pairs (74%) in the measured order, where the mark was 75% and chance gives 50%. Those cases rest on seven slabs, and no other ligand or sort of surface was tested.", "A search with twice the effort and another seed led DFT to a form of one of the changed surfaces over 0.1 eV lower in 11 of 46 repeated cases (by up to 1.33 eV). Those repeats were made without any deeper search. On halides, slabs with 1.5 to 2.1 times the atoms changed 12 cases' energies by 0.076 eV on average (2.1% of their mean size), and by at most 0.22. VASP, on the same structures and where it found the same total moments, changed 26 cases' energies by 0.035 eV on average (1.3% of their mean size), and by at most 0.18. A finer k-mesh changed 24 cases' energies by 0.007 eV on average (0.2% of their mean size), and by at most 0.08.", "With two or more ligands on the atom, one search alone can miss a far lower form. ", "Molecules and crystals passed our check of the changes between like cases, against measured or tabulated enthalpies, which include the vibrations that these energies lack. r²SCAN+rVV10's mean errors, with their shares of the enthalpies' mean size, were 0.17 eV (5%) for 19 sublimations of halides, 0.10 eV (9%) for 13 gaseous dimers and adducts, 0.31 eV (33%) for 9 gas reactions that each exchange two to four F for Cl (half of it from InF₃ alone) and 0.33 eV (35%) for 4 reactions that form gaseous acetylacetonates. In the first two groups its values mostly lie above the enthalpies. On r²SCAN+rVV10's structures the four shares were 4, 8, 50 and 52% in HSE06-D3(BJ); 11, 10, 39 and 46% in rev-vdW-DF2; 43, 42, 41 and 53% in RPBE; 4, 5, 35 and 24% in ωB97M-V.", "Energies are electronic ones, extrapolated to no smearing, with no zero-point, thermal or entropy terms and no spin–orbit coupling. They hold for this slab and coverage, and the slab's size wasn't varied for this case.", "These are differences between minima. No barrier was calculated, nor any decomposition of the ligands, and each gas is the one written molecule, though some would condense or form larger ones."], "values": [{"quantity": "energy to take up the last ligand from its acid", "definition": "[the surface with 2 Cl on its Al atom and 2 F fewer] + HCl → [the surface with 3 Cl on its Al atom and 3 F fewer] + HF", "eV": {"r²SCAN+rVV10": 1.58, "HSE06-D3(BJ)": 1.38, "rev-vdW-DF2": 1.46, "ωB97M-V": 1.49}}, {"quantity": "energy for the atom to leave with its ligands", "definition": "[the surface with 3 Cl on its Al atom and 3 F fewer] → [the surface without its Al atom and 3 F] + AlCl₃", "eV": {"r²SCAN+rVV10": 3.27, "HSE06-D3(BJ)": 2.98, "rev-vdW-DF2": 2.52, "ωB97M-V": 3.2}}, {"quantity": "energy for the atom to leave as its plain halide", "definition": "[the starting surface] → [the surface without its Al atom and 3 F] + AlF₃", "eV": {"r²SCAN+rVV10": 5.7, "HSE06-D3(BJ)": 5.23, "rev-vdW-DF2": 4.76, "RPBE": 3.24, "ωB97M-V": 5.46}, "agreement": "The 4 methods with dispersion agree on the sign, and span 0.94 eV, or 16% of r²SCAN+rVV10's value. RPBE, without dispersion, has the same sign as r²SCAN+rVV10."}, {"quantity": "energy of the whole removal from this site", "definition": "[the starting surface] + 3 HCl → [the surface without its Al atom and 3 F] + AlCl₃ + 3 HF", "eV": {"r²SCAN+rVV10": 6.37, "HSE06-D3(BJ)": 5.7, "rev-vdW-DF2": 5.48, "RPBE": 3.85, "ωB97M-V": 6.12}, "agreement": "The 4 methods with dispersion agree on the sign, and span 0.89 eV, or 14% of r²SCAN+rVV10's value. RPBE, without dispersion, has the same sign as r²SCAN+rVV10."}, {"quantity": "energy of the vacancy's healing", "definition": "[the surface without its Al atom and 3 F] → [the surface without its Al atom and 3 F, with its other metal atoms free to change sites]", "eV": {"r²SCAN+rVV10": -0.71, "HSE06-D3(BJ)": -0.54, "rev-vdW-DF2": -0.72, "RPBE": -0.78, "ωB97M-V": -0.74}, "agreement": "The 4 methods with dispersion agree on the sign, and span 0.20 eV, or 28% of r²SCAN+rVV10's value. RPBE, without dispersion, has the same sign as r²SCAN+rVV10."}, {"quantity": "energy of the whole removal from the bulk crystal", "definition": "[one Al atom's share of the bulk crystal] + 3 HCl → AlCl₃ + 3 HF", "eV": {"r²SCAN+rVV10": 4.1, "HSE06-D3(BJ)": 3.6, "rev-vdW-DF2": 3.55, "RPBE": 2.43, "ωB97M-V": 3.91}, "agreement": "The 4 methods with dispersion agree on the sign, and span 0.55 eV, or 13% of r²SCAN+rVV10's value. RPBE, without dispersion, has the same sign as r²SCAN+rVV10."}, {"quantity": "dimerisation energy of the product", "definition": "2 AlCl₃ → (AlCl₃)₂", "eV": {"r²SCAN+rVV10": -1.44, "HSE06-D3(BJ)": -1.43, "rev-vdW-DF2": -1.26, "RPBE": -0.91, "ωB97M-V": -1.37}, "agreement": "The 4 methods with dispersion agree on the sign, and span 0.18 eV, or 12% of r²SCAN+rVV10's value. RPBE, without dispersion, has the same sign as r²SCAN+rVV10."}, {"quantity": "energy to take up the last ligand from another reagent", "definition": "[the surface with 2 Cl on its Al atom and 2 F fewer] + SiCl₄ → [the surface with 3 Cl on its Al atom and 3 F fewer] + SiFCl₃", "eV": {"r²SCAN+rVV10": 1.04, "HSE06-D3(BJ)": 0.95, "rev-vdW-DF2": 0.98, "ωB97M-V": 0.96}}, {"quantity": "energy of the whole removal from this site by that reagent", "definition": "[the starting surface] + 3 SiCl₄ → [the surface without its Al atom and 3 F] + AlCl₃ + 3 SiFCl₃", "eV": {"r²SCAN+rVV10": 4.74, "HSE06-D3(BJ)": 4.39, "rev-vdW-DF2": 4.04, "RPBE": 2.47, "ωB97M-V": 4.55}, "agreement": "The 4 methods with dispersion agree on the sign, and span 0.70 eV, or 15% of r²SCAN+rVV10's value. RPBE, without dispersion, has the same sign as r²SCAN+rVV10."}], "notes": ["In the search for the surface with 2 Cl on its Al atom and 2 F fewer, the learned potential met a form 0.32 eV below its own lowest, in which a ligand was no longer bonded to the reacting atom, and which DFT didn't calculate. That form was passed over, so the state may be metastable.", "In the search for the surface with 3 Cl on its Al atom and 3 F fewer, the learned potential met a form 1.42 eV below the given one, in which a ligand was no longer bonded to the reacting atom, and which DFT didn't calculate. That form was passed over, so the state may be metastable.", "With 3 Cl, 1 Cl lies under the surface, and no way there was calculated. So that state's energy isn't that of binding on top.", "The energies of leaving and removal are to the vacancy at the atom's own site. Adding the energy of healing gives them once its neighbours have moved."], "states": {"about": "All of these are r²SCAN+rVV10's, unless a key names another method. An atom's number is its place in the cell, and a bonded neighbour is any atom within about 1.3 times the sum of the covalent radii. A slab's gap and edges are those of the whole thin slab at its k-points, surface states and underside included, so they aren't the material's own. Where a molecule has no bound empty level, its LUMO is a state of its box. The dipole is the whole cell's, and is positive where its positive end is on top. Numbers differ from state to state. Positions are those of the reacting atom, its ligands and their bonded neighbours, or of the atoms around a vacancy, with the vacuum along +z.", "each": [{"state": "the starting surface", "formula": "Al₄₈F₁₄₄", "bonded_neighbours_Å": {"Al16": "F102 1.73, F103 1.75, F101 1.76, F100 1.76, F104 1.76"}, "bonds_that_tie_it_to_the_surface_Å": {"Al16": [1.73, 1.75, 1.76, 1.76, 1.76]}, "bader_charges_e": {"Al16": 2.66}, "gap_eV": {"r²SCAN+rVV10": 6.76, "HSE06-D3(BJ)": 8.2}, "band_edges_from_the_vacuum_eV": {"r²SCAN+rVV10": {"highest_filled": -10.18, "lowest_empty": -3.42}, "HSE06-D3(BJ)": {"highest_filled": -11.37, "lowest_empty": -3.17}}, "dipole_e_Å": 0.0, "positions_Å": "Al16 10.92 3.88 14.53; F100 12.66 4.09 14.42; F101 10.80 5.52 15.13; F102 10.51 4.20 12.88; F103 9.29 3.56 15.10; F104 11.20 2.14 14.41"}, {"state": "the surface with 2 Cl on its Al atom and 2 F fewer", "formula": "Al₄₈Cl₂F₁₄₂", "other_starts_relaxed_by_dft_lie_higher_by_eV": [0.16], "bonded_neighbours_Å": {"Al16": "F101 1.77, F100 1.80, F103 1.80, F102 1.82, Cl191 2.24, Cl192 2.58"}, "bonds_that_tie_it_to_the_surface_Å": {"Al16": [1.77, 1.8, 1.8, 1.82]}, "ligands'_bonds_to_metal_atoms_Å": ["Cl: Cl191–Al16 2.24, Cl191–Al36 2.34", "Cl: Cl192–Al16 2.58, Cl192–Al45 2.27"], "rise_from_its_starting_place_Å": 0.15, "bader_charges_e": {"Al16": 2.61, "Cl191": -0.8, "Cl192": -0.79, "sum over the ligands": -1.59}, "gap_eV": {"r²SCAN+rVV10": 6.1, "HSE06-D3(BJ)": 7.08}, "dipole_e_Å": 0.24}, {"state": "the surface with 3 Cl on its Al atom and 3 F fewer", "formula": "Al₄₈Cl₃F₁₄₁", "other_starts_relaxed_by_dft_lie_higher_by_eV": [0.17, 0.27, 0.3, 0.82], "bonded_neighbours_Å": {"Al16": "F101 1.80, F102 1.82, F100 1.83, Cl190 2.25, Cl192 2.27, Cl191 2.39"}, "bonds_that_tie_it_to_the_surface_Å": {"Al16": [1.8, 1.82, 1.83]}, "ligands'_bonds_to_metal_atoms_Å": ["Cl: Cl190–Al16 2.25, Cl190–Al36 2.43", "Cl: Cl191–Al16 2.39, Cl191–Al45 2.34", "Cl: Cl192–Al14 2.26, Cl192–Al16 2.27"], "rise_from_its_starting_place_Å": 0.59, "bader_charges_e": {"Al16": 2.59, "Cl190": -0.8, "Cl191": -0.8, "Cl192": -0.8, "sum over the ligands": -2.4}, "gap_eV": {"r²SCAN+rVV10": 6.04, "HSE06-D3(BJ)": 7.04}, "band_edges_from_the_vacuum_eV": {"r²SCAN+rVV10": {"highest_filled": -9.22, "lowest_empty": -3.18}, "HSE06-D3(BJ)": {"highest_filled": -9.98, "lowest_empty": -2.93}}, "dipole_e_Å": 0.31, "positions_Å": "Al14 10.80 3.74 11.13; Al16 11.27 3.93 15.12; Al36 7.25 3.87 14.98; Al45 14.35 3.84 14.79; F100 12.75 4.21 14.09; F101 11.04 5.69 15.40; F102 11.36 2.17 14.64; Cl190 9.33 3.56 16.21; Cl191 13.04 3.95 16.72; Cl192 10.15 4.38 13.20"}, {"state": "HCl", "formula": "HCl", "bonded_neighbours_Å": {"H1": "Cl2 1.28"}, "bader_charges_e": {"H1": 0.29, "Cl2": -0.29}}, {"state": "HF", "formula": "HF", "bonded_neighbours_Å": {"H1": "F2 0.92"}, "bader_charges_e": {"H1": 0.72, "F2": -0.72}}, {"state": "the surface without its Al atom and 3 F", "formula": "Al₄₇F₁₄₁", "other_starts_relaxed_by_dft_lie_higher_by_eV": [0.11, 0.18, 0.31], "bonded_neighbours_Å": {"F100": "Al14 1.70", "F101": "Al17 1.64", "Al35": "F176 1.64, F146 1.74, F91 1.78, F103 1.85, F141 1.87", "Al15": "F174 1.64, F98 1.77, F97 1.80, F99 1.82, F137 1.84", "Al17": "F101 1.64, F60 1.76, F114 1.81, F64 1.83, F102 1.83", "Al44": "F179 1.64, F171 1.72, F166 1.77, F167 1.85, F172 1.88", "F99": "Al43 1.78, Al15 1.82", "Al43": "F170 1.73, F168 1.75, F172 1.76, F169 1.77, F99 1.78"}, "gap_eV": {"r²SCAN+rVV10": 6.02, "HSE06-D3(BJ)": 7.42}, "dipole_e_Å": 0.46, "positions_Å": "Al15 11.12 7.30 14.75; Al17 10.87 0.34 14.80; Al35 7.53 3.87 14.70; Al43 14.56 7.33 14.50; Al44 14.53 3.80 14.86; F99 12.89 7.02 15.03; F100 10.51 4.28 12.85; F101 11.01 1.89 15.33"}, {"state": "AlCl₃", "formula": "AlCl₃", "bonded_neighbours_Å": {"Al1": "Cl3 2.07, Cl2 2.07, Cl4 2.07"}, "bader_charges_e": {"Al1": 2.44, "Cl2": -0.81, "Cl3": -0.81, "Cl4": -0.81}, "homo_lumo_gap_eV": {"r²SCAN+rVV10": 6.52, "HSE06-D3(BJ)": 7.15}, "positions_Å": "Al1 7.82 7.93 7.70; Cl2 9.74 7.46 7.12; Cl3 6.27 7.79 6.35; Cl4 7.44 8.53 9.64"}, {"state": "AlF₃", "formula": "AlF₃", "bonded_neighbours_Å": {"Al1": "F4 1.63, F3 1.63, F2 1.63"}, "bader_charges_e": {"Al1": 2.6, "F4": -0.87}}, {"state": "the surface without its Al atom and 3 F, with its other metal atoms free to change sites", "formula": "Al₄₇F₁₄₁", "other_starts_relaxed_by_dft_lie_higher_by_eV": [0.46, 0.76, 0.89], "bonded_neighbours_Å": {"Al44": "F101 1.77, F100 1.78, F99 1.81, F91 1.90, F102 1.93, F142 1.97", "F102": "Al17 1.89, Al44 1.93", "F99": "Al44 1.81, Al15 1.90", "F100": "Al44 1.78, Al14 1.80", "F101": "Al44 1.77, Al35 1.84", "Al35": "F177 1.63, F175 1.81, F104 1.82, F178 1.83, F101 1.84", "Al16": "F136 1.76, F149 1.78, F105 1.80, F178 1.82, F104 1.82, F103 1.83", "Al33": "F171 1.63, F148 1.77, F147 1.80, F172 1.81, F166 1.89"}, "gap_eV": {"r²SCAN+rVV10": 6.68, "HSE06-D3(BJ)": 8.1}, "dipole_e_Å": 0.27}, {"state": "(AlCl₃)₂", "formula": "Al₂Cl₆", "other_starts_relaxed_by_dft_lie_higher_by_eV": [0.0], "bonded_neighbours_Å": {"Al1": "Cl3 2.07, Cl2 2.07, Cl4 2.26, Cl7 2.26", "Al5": "Cl8 2.07, Cl6 2.07, Cl7 2.26, Cl4 2.26"}, "bader_charges_e": {"Al1": 2.47, "Al5": 2.47, "Cl8": -0.81}}, {"state": "SiCl₄", "formula": "SiCl₄", "bonded_neighbours_Å": {"Si1": "Cl3 2.02, Cl2 2.02, Cl5 2.02, Cl4 2.02"}, "bader_charges_e": {"Si1": 3.03, "Cl5": -0.76}}, {"state": "SiFCl₃", "formula": "SiCl₃F", "bonded_neighbours_Å": {"Si1": "F2 1.57, Cl3 2.01, Cl4 2.01, Cl5 2.01"}, "bader_charges_e": {"Si1": 3.14, "F2": -0.86, "Cl5": -0.76}}]}, "run_times": ["r²SCAN+rVV10 relaxation in our DFT code, with the learned potential PET-MAD choosing the steps, 17 runs (188 to 192 atoms): 56 to 247 s each on 16 vCPUs (AMD EPYC, AMD EPYC 9755, Intel Xeon 6975P-C).", "r²SCAN+rVV10 single point in our DFT code, with a search for lower electronic states, 17 runs (188 to 192 atoms): 75 to 232 s each on 16 vCPUs (AMD EPYC, AMD EPYC 9755, Intel Xeon 6975P-C).", "search for low forms with the learned potential PET-MAD and D3(BJ), 7 runs (188 to 192 atoms): 2,365 to 7,490 s each on 16 vCPUs (AMD EPYC).", "search for low forms with the learned potential PET-MAD and D3(BJ), 3 runs (188 to 192 atoms): 2,976 to 3,801 s each on 32 vCPUs (AMD EPYC).", "rev-vdW-DF2 single point in our DFT code, with a search for lower electronic states, 5 runs (188 to 192 atoms): 57 to 166 s each on 16 vCPUs (AMD EPYC, AMD EPYC 9755).", "RPBE single point in our DFT code, with a search for lower electronic states, 5 runs (188 to 192 atoms): 40 to 132 s each on 16 vCPUs (AMD EPYC, AMD EPYC 9755).", "HSE06-D3(BJ) single point in our DFT code, with a search for lower electronic states, 3 runs (188 to 192 atoms): 16 to 24 s each on one H200.", "ωB97M-V single point in our DFT code, with a search for lower electronic states, 3 runs (188 to 192 atoms): 45 to 52 s each on one H200.", "HSE06-D3(BJ) single point in our DFT code, with a search for lower electronic states, 2 runs (188 to 192 atoms): 29 to 30 s each on one H100.", "ωB97M-V single point in our DFT code, with a search for lower electronic states, 2 runs (188 to 192 atoms): 46 to 49 s each on one H100.", "search for a molecule's low forms with the learned potential OrbMol-v2, 7 runs (2 to 7 atoms): 9 to 23 s each on 8 vCPUs (AMD EPYC).", "r²SCAN+rVV10 relaxation of a molecule in our DFT code, with the learned potential OrbMol-v2 choosing the steps, 8 runs (2 to 8 atoms): 12 to 18 s each on 16 vCPUs (AMD EPYC).", "r²SCAN+rVV10 single point of a molecule in our DFT code, with a search for lower electronic states, 8 runs (2 to 8 atoms): 29 to 50 s each on 8 vCPUs (AMD EPYC).", "rev-vdW-DF2 single point of a molecule in our DFT code, with a search for lower electronic states, 7 runs (2 to 8 atoms): 18 to 28 s each on 8 vCPUs (AMD EPYC).", "RPBE single point of a molecule in our DFT code, with a search for lower electronic states, 7 runs (2 to 8 atoms): 9 to 16 s each on 8 vCPUs (AMD EPYC).", "HSE06-D3(BJ) single point of a molecule in our DFT code, with a search for lower electronic states, 6 runs (2 to 5 atoms): 17 to 28 s each on 8 vCPUs (AMD EPYC).", "ωB97M-V single point of a molecule in our DFT code, with a search for lower electronic states, 6 runs (2 to 5 atoms): 54 to 99 s each on 8 vCPUs (AMD EPYC).", "HSE06-D3(BJ) single point of a molecule in our DFT code, with a search for lower electronic states (8 atoms): 11 s on one H200.", "ωB97M-V single point of a molecule in our DFT code, with a search for lower electronic states (8 atoms): 18 s on one H200.", "r²SCAN+rVV10 single point of the bulk crystal in our DFT code, with a search for lower electronic states (8 atoms): 4 s on 16 vCPUs (AMD EPYC).", "rev-vdW-DF2 single point of the bulk crystal in our DFT code, with a search for lower electronic states (8 atoms): 4 s on 16 vCPUs (AMD EPYC).", "RPBE single point of the bulk crystal in our DFT code, with a search for lower electronic states (8 atoms): 3 s on 16 vCPUs (AMD EPYC).", "HSE06-D3(BJ) single point of the bulk crystal in our DFT code, with a search for lower electronic states (8 atoms): 42 s on 16 vCPUs (AMD EPYC).", "ωB97M-V single point of the bulk crystal in our DFT code, with a search for lower electronic states (8 atoms): 23 s on one H200."]}